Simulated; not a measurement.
{"formula": "Al2Te5", "space_group": "C2/m", "property": "point defect", "of": {"defect": "Sb on Te's site", "site": ["Te", "2a", 0, 0, 0]}, "method": {"name": "r²SCAN+rVV10 supercell at one k-point, searched from several starting structures in PBEsol, corrected for its size, and set against HSE06's band edges", "program": "VASP 6.6.1, with our DFT code for the band edges and the permittivity, and pydefect 0.10.1 for the correction", "known_error": "Twenty-four acceptors' levels were 0.26 eV from measured ones on average, and mostly too deep; formation energies were 0.5 eV off for Schottky and Frenkel pairs, nearly all in halides, and a like calculation of neutral oxygen vacancies was 0.8 eV off."}, "notes": ["Charges from +1 to −1 were calculated, in a supercell of 49 atoms whose images lie 9.9 Å apart. There, at one mean-value k-point, away from Γ, VASP relaxed nine defect structures with PBEsol, and then, with r²SCAN+rVV10, the best at each charge that the defect held. A relaxation stops, often at its first step in the second functional, once it is predicted to gain under 4 meV more in the first or 8 meV in the second, and that gain is counted. One that runs out of steps may have up to 50 meV left. The size correction (after Kumagai and Oba) uses a static permittivity of 8 to 55 by axis. Of three sites it is on the one that is lowest at a charge of −1, by 0.04 and 0.38 eV in PBEsol. Its other charges were started only there, and on another site its levels may differ.", "Only the nearest neighbours are listed, so longer bonds may be left out.", "The remaining notes are on the crystal's structure and ground state.", "Without spin–orbit coupling, a narrow gap in r²SCAN+rVV10 of a compound of Sb, Te, Hg or Tl can be too wide as well as too narrow."], "values": {"host_band_gap_eV": 1.43, "stable_charges": [1, 0, -1], "transition_levels": [{"charges": "+1/0", "above_valence_band_eV": 0.52, "below_conduction_band_eV": 0.9}, {"charges": "0/-1", "above_valence_band_eV": 0.83, "below_conduction_band_eV": 0.59}], "formation_energy_with_fermi_level_at_valence_band_top_eV": {"+1": 0.23, "0": 0.75, "-1": 1.58}, "formation_energy_with_fermi_level_in_mid_gap_eV": 0.75, "growth_for_these_energies": {"favours_the_defect": "most", "chemical_potentials_from_elements_at_0_K_eV": {"Sb": -0.28, "Te": -0.03}, "in_equilibrium_with": ["solid Al₂Te₃ from the Materials Project", "solid Sb₂Te₃ from the Materials Project"]}, "unpaired_electrons": {"+1": 0, "0": 1, "-1": 0}, "capture_of_a_carrier": {"charge_before": -1, "captures": "hole", "zero_phonon_line_eV": 0.83, "relaxation_energy_eV": 0.23, "mean_phonon_energy_meV": 16, "huang_rhys_factor": 14.6, "classical_barrier_to_nonradiative_capture_eV": 0.41, "emission_peak_if_radiative_eV": 0.61, "emission_width_at_300_K_eV": 0.26}}, "structure": {"cell": {"a": 13.705, "b": 4.168, "c": 9.945, "beta": 126.79}, "sites": [["Al", "4i", 0.3726, 0, 0.5972], ["Te", "2a", 0, 0, 0], ["Te", "4i", 0.182, 0, 0.607], ["Te", "4i", 0.4116, 0, 0.1242]], "relaxed_in": "r²SCAN+rVV10", "starting_structure": "a calculated one from the Materials Project"}, "ground_state": {"method": "r²SCAN+rVV10", "program": "our DFT code", "energy_above_hull_meV_per_atom": 0, "magnetic_order": "none"}, "notes_on_the_results": {"notes": ["Aligned by the mean electrostatic potential, HSE06's valence-band top lies 0.19 eV below r²SCAN+rVV10's, and its conduction-band bottom 0.07 eV above r²SCAN+rVV10's, whose gap is 1.16 eV with the supercell's settings. These values leave out spin–orbit coupling, which narrows the ground state's gap by 0.03 eV. Unless it is said below, a deep level stays put while those edges move, so its depth changes by that edge's shift.", "At a charge of −1, it has 4 Te at 3.06 Å, where Te had 4 Te at 3.02 Å. At a charge of 0, with one unpaired electron and 52% of the atoms' spin on one Sb, it has 4 Te at 3.03 Å, where Te had 4 Te at 3.02 Å, and lies 0.4 Å off the site. At a charge of +1, it has 4 Te at 2.97 to 3.00 Å and 2 Al at 3.59 Å, where Te had 4 Te at 3.02 Å, and lies 0.8 Å off the site.", "At a charge of −1 the defect can capture a hole from the valence-band top, which frees 0.83 eV. The atoms then move, by 5.7 amu^½ Å in mass-weighted distance, and give 0.23 eV to phonons, so the emission peaks at 0.61 eV. Of that relaxation, 0.08 eV is the correction for the cell's size, mostly for the ions' polarisation beyond it. The motion and its forces are only those within the cell. By the forces that set off that motion, the phonons' mean energy is 16 meV, and so the Huang–Rhys factor is 15. That makes the band 0.14 eV wide at half its height in the cold, and 0.26 eV at 300 K. The two states' parabolas cross 0.41 eV up, which is the classical barrier to capture without light. Any error in HSE06's gap passes into these energies. Stiff modes rule the phonons' mean energy, so the Huang–Rhys factor is a lower bound. In our tests in GaN, this method's emission peaks were 0.15 to 0.9 eV too low."]}, "run_times": {"this_property": ["Our DFT code, r²SCAN single point, 2 runs (7 atoms): 9 s (48 k-points) and 14 s (180 k-points) on 4 vCPUs (AMD EPYC).", "Our DFT code, r²SCAN single point with band energies, 4 runs (7 atoms): from 9 s (48 k-points, bands at 10 k-points) to 16 s (48 k-points, bands at 61 k-points) on 4 vCPUs (AMD EPYC), summing to 54 s.", "Our DFT code, HSE06 single point with band energies (7 atoms, 81 k-points, bands at 8 k-points): 2.5 min on 16 vCPUs (AMD EPYC).", "Our DFT code, r²SCAN DFPT Γ-point phonons, permittivity and Born charges with their ground state (7 atoms, 81 k-points, 192-point k-mesh for the density and further k-points of its own for the field's response): 77 s on 16 vCPUs (AMD EPYC).", "pydefect, finite-size charge corrections, 9 runs: 2 to 4 s each on 4 vCPUs, summing to 25 s.", "Its runs, timed or not, include those on the perfect crystal, and any on an element, but not those behind its hull of competing phases."]}}